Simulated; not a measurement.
{"series": "Light atoms in amorphous Ta₅₀Si₂₀N₃₀", "what_changes": "the guest", "about": "These values are gathered from the members' own records, and the series may have further members that aren't given here. A pair of members is compared in the methods that have both. The methods disagree on it if two put it in opposite orders, each by more than any stated margin, and it's otherwise too close to tell if one is within that margin. Signs are counted likewise. A percentage is null where the mean size is within the margin. Agreement between methods doesn't show that they're right.", "quantities": [{"quantity": "the solution energy at a cell's lowest site, from the element's gas (or diamond, or α-boron), in eV", "methods_and_checks": ["Plane-wave PAW DFT in VASP 6.6.1, as means over periodic cells of 100 to 120 atoms that learned potentials quenched. The learned potential PET-MAD-S 1.6 mapped the guest's sites and hops. r²SCAN chose among them, and relaxed the lowest site and the highest saddle. PBEsol and RPBE are single points on those structures, scaled to their own volumes of the host, and may themselves prefer others. No value includes vibrations, and the search can miss a lower site or chain. Between the cells of one glass, the activation energy of diffusion has a standard deviation of about 15%. The solution energy's is 0.06 eV for H in alloys and 0.2 eV in nitrides and carbides (of a typical 0.4 eV), 0.2 to 0.3 eV for N, O and F (about 10%), 0.3 to 0.4 eV for B, C and Cl (35 to 50%), and 0.2, 0.45 and 0.7 eV for He, S and Ar (about 20%). Br's is 0.7 eV, as large as its typical value. A smaller difference between two hosts may be chance. This sort of case hasn't been checked against measurements. For H in metallic glasses, the same calculation mostly gave barriers that were too high, by 30 to 80%, and too low a D."], "members": [{"member": "H", "r²SCAN": -0.19, "PBEsol": -0.33, "RPBE": -0.03}, {"member": "C", "note": "Its record lists doubts.", "r²SCAN": -0.56, "PBEsol": -0.51, "RPBE": -0.46}, {"member": "N", "note": "The chain is one on which the added N atom itself travels. Trading places with the host's own N wasn't searched, and may be easier. Its record lists doubts.", "r²SCAN": -1.46, "PBEsol": -1.56, "RPBE": -0.9}, {"member": "O", "note": "Its record lists doubts.", "r²SCAN": -3.76, "PBEsol": -3.78, "RPBE": -3.04}, {"member": "F", "note": "Its record lists doubts.", "r²SCAN": -3.43, "PBEsol": -3.17, "RPBE": -2.77}, {"member": "Cl", "note": "Its record lists doubts.", "r²SCAN": -0.18, "PBEsol": -0.23, "RPBE": 0.46}], "agreement": {"margin": 0.05, "all methods": {"on_each_member's_sign": {"agree": 4, "disagree": 1, "too_close_to_tell": 1}, "on_each_pair's_order": {"agree": 14, "disagree": 0, "too_close_to_tell": 1}}, "PBEsol against r²SCAN": {"on_each_member's_sign": {"agree": 6, "disagree": 0}, "on_each_pair's_order": {"agree": 14, "disagree": 0, "too_close_to_tell": 1}, "mean_difference": 0.0, "mean_absolute_difference_as_percent_of_the_mean_size": 6.5, "mean_absolute_difference_in_changes_between_members_as_percent_of_their_mean_size": 8.7}, "RPBE against r²SCAN": {"on_each_member's_sign": {"agree": 4, "disagree": 1, "too_close_to_tell": 1}, "on_each_pair's_order": {"agree": 14, "disagree": 0, "too_close_to_tell": 1}, "mean_difference": 0.473, "mean_absolute_difference_as_percent_of_the_mean_size": 29.6, "mean_absolute_difference_in_changes_between_members_as_percent_of_their_mean_size": 16.4}}}, {"quantity": "the activation energy of permeation: the highest saddle on the lowest endless chain, from the element's gas (or diamond, or α-boron), in eV", "methods_and_checks": ["Plane-wave PAW DFT in VASP 6.6.1, as means over periodic cells of 100 to 120 atoms that learned potentials quenched. The learned potential PET-MAD-S 1.6 mapped the guest's sites and hops. r²SCAN chose among them, and relaxed the lowest site and the highest saddle. PBEsol and RPBE are single points on those structures, scaled to their own volumes of the host, and may themselves prefer others. No value includes vibrations, and the search can miss a lower site or chain. Between the cells of one glass, the activation energy of diffusion has a standard deviation of about 15%. The solution energy's is 0.06 eV for H in alloys and 0.2 eV in nitrides and carbides (of a typical 0.4 eV), 0.2 to 0.3 eV for N, O and F (about 10%), 0.3 to 0.4 eV for B, C and Cl (35 to 50%), and 0.2, 0.45 and 0.7 eV for He, S and Ar (about 20%). Br's is 0.7 eV, as large as its typical value. A smaller difference between two hosts may be chance. This sort of case hasn't been checked against measurements. For H in metallic glasses, the same calculation mostly gave barriers that were too high, by 30 to 80%, and too low a D."], "members": [{"member": "H", "r²SCAN": 0.92, "PBEsol": 0.7, "RPBE": 0.99}, {"member": "C", "note": "Its record lists doubts.", "r²SCAN": 2.16, "PBEsol": 2.09, "RPBE": 2.02}, {"member": "N", "note": "The chain is one on which the added N atom itself travels. Trading places with the host's own N wasn't searched, and may be easier. Its record lists doubts.", "r²SCAN": 0.81, "PBEsol": 0.63, "RPBE": 1.17}, {"member": "O", "note": "Its record lists doubts.", "r²SCAN": -1.23, "PBEsol": -1.15, "RPBE": -0.75}, {"member": "F", "note": "Its record lists doubts.", "r²SCAN": -0.92, "PBEsol": -0.64, "RPBE": -0.43}, {"member": "Cl", "note": "Its record lists doubts.", "r²SCAN": 3.95, "PBEsol": 3.73, "RPBE": 4.1}], "agreement": {"margin": 0.05, "all methods": {"on_each_member's_sign": {"agree": 6, "disagree": 0}, "on_each_pair's_order": {"agree": 14, "disagree": 1}}, "PBEsol against r²SCAN": {"on_each_member's_sign": {"agree": 6, "disagree": 0}, "on_each_pair's_order": {"agree": 15, "disagree": 0}, "mean_difference": -0.055, "mean_absolute_difference_as_percent_of_the_mean_size": 10.5, "mean_absolute_difference_in_changes_between_members_as_percent_of_their_mean_size": 10.0}, "RPBE against r²SCAN": {"on_each_member's_sign": {"agree": 6, "disagree": 0}, "on_each_pair's_order": {"agree": 14, "disagree": 1}, "mean_difference": 0.235, "mean_absolute_difference_as_percent_of_the_mean_size": 16.9, "mean_absolute_difference_in_changes_between_members_as_percent_of_their_mean_size": 13.0}}}, {"quantity": "the activation energy of diffusion: the highest saddle on the lowest endless chain, over the lowest site, in eV", "methods_and_checks": ["Plane-wave PAW DFT in VASP 6.6.1, as means over periodic cells of 100 to 120 atoms that learned potentials quenched. The learned potential PET-MAD-S 1.6 mapped the guest's sites and hops. r²SCAN chose among them, and relaxed the lowest site and the highest saddle. PBEsol and RPBE are single points on those structures, scaled to their own volumes of the host, and may themselves prefer others. No value includes vibrations, and the search can miss a lower site or chain. Between the cells of one glass, the activation energy of diffusion has a standard deviation of about 15%. The solution energy's is 0.06 eV for H in alloys and 0.2 eV in nitrides and carbides (of a typical 0.4 eV), 0.2 to 0.3 eV for N, O and F (about 10%), 0.3 to 0.4 eV for B, C and Cl (35 to 50%), and 0.2, 0.45 and 0.7 eV for He, S and Ar (about 20%). Br's is 0.7 eV, as large as its typical value. A smaller difference between two hosts may be chance. This sort of case hasn't been checked against measurements. For H in metallic glasses, the same calculation mostly gave barriers that were too high, by 30 to 80%, and too low a D."], "members": [{"member": "H", "r²SCAN": 1.11, "PBEsol": 1.03, "RPBE": 1.02}, {"member": "C", "note": "Its record lists doubts.", "r²SCAN": 2.72, "PBEsol": 2.6, "RPBE": 2.48}, {"member": "N", "note": "The chain is one on which the added N atom itself travels. Trading places with the host's own N wasn't searched, and may be easier. Its record lists doubts.", "r²SCAN": 2.27, "PBEsol": 2.19, "RPBE": 2.07}, {"member": "O", "note": "Its record lists doubts.", "r²SCAN": 2.52, "PBEsol": 2.63, "RPBE": 2.3}, {"member": "F", "note": "Its record lists doubts.", "r²SCAN": 2.5, "PBEsol": 2.53, "RPBE": 2.34}, {"member": "Cl", "note": "Its record lists doubts.", "r²SCAN": 4.13, "PBEsol": 3.96, "RPBE": 3.64}], "agreement": {"margin": 0.05, "all methods": {"on_each_member's_sign": {"agree": 6, "disagree": 0}, "on_each_pair's_order": {"agree": 13, "disagree": 0, "too_close_to_tell": 2}}, "PBEsol against r²SCAN": {"on_each_member's_sign": {"agree": 6, "disagree": 0}, "on_each_pair's_order": {"agree": 13, "disagree": 0, "too_close_to_tell": 2}, "mean_difference": -0.0517, "mean_absolute_difference_as_percent_of_the_mean_size": 3.9, "mean_absolute_difference_in_changes_between_members_as_percent_of_their_mean_size": 11.2}, "RPBE against r²SCAN": {"on_each_member's_sign": {"agree": 6, "disagree": 0}, "on_each_pair's_order": {"agree": 14, "disagree": 0, "too_close_to_tell": 1}, "mean_difference": -0.233, "mean_absolute_difference_as_percent_of_the_mean_size": 9.2, "mean_absolute_difference_in_changes_between_members_as_percent_of_their_mean_size": 13.7}}}]}